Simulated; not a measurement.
{"formula": "SrPd2Ga3", "space_group": "P6/mmm", "property": "orbital make-up of the electronic states", "method": {"name": "r²SCAN, with Löwdin's projections of the states", "program": "our DFT code", "known_error": "In our tests on 61 crystals, our DFT code and VASP agreed within 0.05 eV on a centre and 1 point on a share nine times in ten, but another choice of orbitals often changes a share by 10 to 60% of itself, and typically moves a centre by 0.1 eV, or by 0.3 for an early metal's d and 0.7 for a metal's p."}, "notes": ["Our DFT code projects the states on free atoms' orbitals, made orthogonal by Löwdin's method, and our own script averages over energy, so counts and shares are approximate.", "A shell's centre is the mean energy of the middle 80% of its filled states, over all its element's atoms, and its marks are the means around their 10% and 90% points. Its count includes its share of the bonds, so a formally empty shell has one too.", "Energies are from the Fermi level, and states are counted down to −12 eV, or −17 for Ga 4s and Ga 4p. A shell may have gaps between its marks, so its centre is a mean and needn't be a level. Weight in a distant band can pull a mark far out, and the centre too.", "Densities of states are of both spins, and are converged to about 5%, except beside narrow peaks and in dips. Those at the Fermi level are averaged over about 0.1 eV, so beside a steep edge they take in its tail.", "The rest of the states lies in shells that aren't named, such as most elements' outer s, or in no orbital, as between the atoms. Most metals' empty p shells aren't projected on, so their neighbours' counts and shares take in part of that weight.", "The empty d shell of Sr is projected on for the shares, and not for the counts.", "The d shell of Sr is wide enough to take in part of the neighbours' states, so its weight at the Fermi level can be too high."], "structure": {"cell": {"a": 5.52, "c": 4.229}, "sites": [["Sr", "1a", 0, 0, 0], ["Pd", "2c", "1/3", "2/3", 0], ["Ga", "3g", 0.5, 0, 0.5]], "relaxed_in": "r²SCAN", "starting_structure": "a calculated one from the Alexandria database"}, "values": {"filled_shells": {"Pd 4d": {"electrons_per_atom": 9.3, "centre_eV": -3.3, "lower_mark_eV": -4.7, "upper_mark_eV": -1.8}, "Ga 4s": {"electrons_per_atom": 1.1, "centre_eV": -6.69, "lower_mark_eV": -9.4, "upper_mark_eV": -2.1}, "Ga 4p": {"electrons_per_atom": 2.3, "centre_eV": -3.16, "lower_mark_eV": -7.7, "upper_mark_eV": -0.4}}, "states_at_the_fermi_level_per_eV_per_atom": 0.49, "mean_states_per_eV_per_atom_in_ranges_from_the_fermi_level": {"−1.5 to 0 eV": 0.46, "−0.3 to 0 eV": 0.58, "0 to 0.3 eV": 0.45, "0 to 1.5 eV": 0.31}, "shares_at_the_fermi_level_percent": {"Ga 4p": 50, "Pd 4d": 20, "Sr 4d": 19, "Ga 4s": 5, "the rest": 6}, "states_at_the_fermi_level_per_eV_per_atom_of_its_element": {"Sr 4d": 0.57, "Pd 4d": 0.29, "Ga 4s": 0.047, "Ga 4p": 0.5}}, "ground_state": {"method": "r²SCAN", "program": "our DFT code", "energy_above_hull_meV_per_atom": 61, "magnetic_order": "none"}, "notes_on_the_results": {"notes": ["Within 1.5 eV of the Fermi level the density of states, per eV and atom and averaged over about 0.1 eV, is highest (0.61) at −0.20 eV. It stays above half of that from −1.28 to +0.62 eV. Within 1.5 eV of the Fermi level it is lowest (0.23) at +1.15 eV.", "The remaining notes are on the crystal's structure and ground state.", "Another structure of this formula, one from Alexandria in space group Cmcm, lies 33 meV per atom below the crystal."]}, "run_times": {"this_property": ["Our DFT code, r²SCAN single point with density of states, 2 runs (6 atoms, 576 k-points, 3,136-point k-mesh for the density of states): 39 to 40 s each on 4 vCPUs (Intel Xeon).", "Of these, the runs added for the analysis of the shells (methods run: r²SCAN) used 2.6 vCPU-minutes.", "Of these, the runs added for the analysis of the Fermi level (methods run: r²SCAN) used 2.7 vCPU-minutes.", "A calculation may also rest on runs that weren't added for it."]}}